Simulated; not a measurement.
{"formula": "Sc6SbO12", "space_group": "R-3", "property": "magnetocrystalline anisotropy and orbital moments", "method": {"name": "r²SCAN with spin–orbit coupling, by second variation with a local stand-in for r²SCAN's exchange–correlation kernel in the spins' response", "program": "dft", "known_error": "On 20 ferromagnetic metals in our tests, given their measured structures and orders, it had the measured easy direction for 15 and the anisotropy constant within a factor of two for 10, but another order can reverse its sign."}, "notes": ["These values belong to the calculated collinear order, which may well not be the real one, and another order would have others.", "The finest k-mesh has 1,280 points, with 124 empty bands and a smearing of 0.1 eV.", "An element's sites are numbered as they come in the structure.", "The remaining notes are on the crystal's structure and ground state.", "Without a U, r²SCAN can turn an insulating oxide or halide with moments into a metal.", "r²SCAN can give a metal moments that are too large, or that the real one lacks, and can choose the wrong order."], "caution": "The crystal's structure or ground state is in some doubt; see the notes after the results.", "values": {"anisotropy_constant_MJ_per_m3": null}, "structure": {"cell": {"a": 9.279, "c": 8.709}, "sites": [["Sc", "18f", 0.0391, 0.2532, 0.6453], ["Sb", "3a", 0, 0, 0], ["O", "18f", 0.03, 0.1958, 0.8831], ["O", "18f", 0.0283, 0.2156, 0.3951]], "relaxed_in": "r²SCAN", "starting_structure": "a calculated one from the Alexandria database"}, "ground_state": {"method": "r²SCAN", "program": "dft", "energy_above_hull_meV_per_atom": 52, "magnetic_order": "ferromagnetic", "kind_of_order_is_decided_in_this_method": false}, "notes_on_the_results": {"notes": ["None of the figures below is given as a value, since it is an oxide or a halide that comes out as a metal, which is often false and then spoils the anisotropy.", "Spin–orbit coupling is added to the collinear state by second variation. In r²SCAN the spin moments within atomic spheres are O1 0.04, O2 0.13 μB. The net spin moment gives μ₀M = 0.05 T.", "The spins come out lying in the plane at right angles to c. Along c they cost 0.0009 meV per magnetic atom more, so K = −0.0039 MJ/m³, to within about 0.0089 from the k-points and their smearing.", "Orbital moments within atomic spheres, in second variation, with the spins along c and then along a, and positive where parallel to the atom's spin: O2 0.001 and 0.002 μB.", "The remaining notes are on the crystal's structure and ground state.", "The magnetic order is undecided, since no order with opposed spins was tried.", "The ground state's Fermi level lies about 0.2 eV below a gap of about 4.3 eV, with 1 hole between them for every 19 atoms."]}, "run_times": {"this_property": ["r²SCAN single point with force-theorem magnetic anisotropy, 2 runs (19 atoms, 160 k-points, spin-polarised): 51 s and 1.9 min (1,280-point k-mesh for the non-self-consistent bands) on 16 vCPUs (AMD EPYC).", "pymatgen, Ewald sums of magnetic dipoles: 1 s on 4 vCPUs (AMD EPYC).", "Together these used 44 vCPU-minutes."]}}